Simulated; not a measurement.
{"formula": "YMnSn2", "space_group": "Pbam", "property": "Mössbauer parameters", "of": {"nucleus": "119Sn"}, "method": {"name": "r²SCAN", "program": "dft", "known_error": "In our tests its isomer shifts missed 27 measured ones by 0.12 mm/s on average, and its splittings were typically a quarter off, and too large for tin(II)."}, "notes": ["The parameters are for atoms at rest. Velocities are for the γ ray of 23.87 keV. The splitting has the sign of eQVzz, for the excited level's tabulated quadrupole moment Q of −132 mb (Stone, IAEA, INDC(NDS)-0833, 2021). A site's number counts its element's sites in the structure's order.", "The hyperfine field rests on the calculated magnetic order, leaves out its orbital and dipolar parts, and isn't given as a value. At Sb in Pd₂MnSb it was 15% too large (Phys. Rev. C 13, OSTI 7362589).", "The isomer shift is against CaSnO₃ or SnO₂, from the density at the nucleus by a straight line that is fitted to the measured shifts of 27 sites. How well it ranks similar crystals hasn't been tested.", "Spin–orbit coupling is left out, which can move the gradients at and beside Sn. In our tests it moved some heavy elements' by next to nothing, and Bi's in Bi₂Se₃ by over half.", "The gradients are those of the magnetic state, whose order, uneven filling of the orbitals or slight distortion can give a site a gradient or an asymmetry that the structure's symmetry forbids.", "Where the asymmetry is near 1, the signs and Vzz's axis say little.", "The remaining notes are on the crystal's structure and ground state.", "r²SCAN can give a metal moments that are too large, or that the real one lacks, and can choose the wrong order."], "values": {"sites": {"Sn1": {"isomer_shift_mm_per_s": 1.8, "quadrupole_splitting_mm_per_s": -1.53, "Vzz_1e21_V_per_m2": 18.5, "asymmetry": 0.02, "Vzz_axis": "towards a neighbouring Sn", "contact_hyperfine_field_T": null}, "Sn2": {"isomer_shift_mm_per_s": 1.78, "quadrupole_splitting_mm_per_s": -0.52, "Vzz_1e21_V_per_m2": 6.19, "asymmetry": 0.36, "Vzz_axis": "at 57° to its shortest bond (to Mn)", "contact_hyperfine_field_T": null}, "Sn3": {"isomer_shift_mm_per_s": 2.1, "quadrupole_splitting_mm_per_s": 1.55, "Vzz_1e21_V_per_m2": -18.3, "asymmetry": 0.36, "Vzz_axis": "along c", "contact_hyperfine_field_T": null}, "Sn4": {"isomer_shift_mm_per_s": 2.14, "quadrupole_splitting_mm_per_s": 1.35, "Vzz_1e21_V_per_m2": -14.4, "asymmetry": 0.9, "Vzz_axis": "along c", "contact_hyperfine_field_T": null}, "Sn5": {"isomer_shift_mm_per_s": 2.01, "quadrupole_splitting_mm_per_s": -0.42, "Vzz_1e21_V_per_m2": 4.97, "asymmetry": 0.3, "Vzz_axis": "at 84° to its shortest bond (to Sn)", "contact_hyperfine_field_T": null}}, "mean_isomer_shift_mm_per_s": 1.97}, "structure": {"cell": {"a": 10.669, "b": 11.708, "c": 8.902}, "sites": [["Y", "4g", 0.1651, 0.1797, 0], ["Y", "8i", 0.1709, 0.4517, 0.2478], ["Mn", "4e", 0, 0, 0.2441], ["Mn", "8i", 0.0836, 0.753, 0.2487], ["Sn", "4g", 0.0403, 0.6188, 0], ["Sn", "4g", 0.1305, 0.8985, 0], ["Sn", "4h", 0.0354, 0.6205, 0.5], ["Sn", "4h", 0.1216, 0.9032, 0.5], ["Sn", "8i", 0.1687, 0.1804, 0.3402]], "relaxed_in": "r²SCAN", "starting_structure": "a calculated one from the Materials Project"}, "ground_state": {"method": "r²SCAN", "program": "dft", "energy_above_hull_meV_per_atom": 0, "magnetic_order": "ferromagnetic"}, "notes_on_the_results": {"notes": ["At Sn1 the calculation gives a contact hyperfine field of −5.3 T, counted as positive along the crystal's net spin moment.", "At Sn2 the calculation gives a contact hyperfine field of −3.1 T, counted as positive along the crystal's net spin moment.", "At Sn3 the calculation gives a contact hyperfine field of −1.8 T, counted as positive along the crystal's net spin moment.", "At Sn4 the calculation gives a contact hyperfine field of +12.1 T, counted as positive along the crystal's net spin moment.", "At Sn5 the calculation gives a contact hyperfine field of +20.3 T, counted as positive along the crystal's net spin moment.", "By Löwdin's projections, Sn1's valence shell holds 1.38 s and 3.25 p electrons, of which the p orbital along the axis of Vzz holds 0.88 electrons, and the two across it 1.18 each on average; Sn3's valence shell holds 1.48 s and 2.94 p electrons, of which the p orbital along the axis of Vzz holds 1.16 electrons, and the two across it 0.89 each on average; Sn4's valence shell holds 1.55 s and 2.97 p electrons, of which the p orbital along the axis of Vzz holds 1.15 electrons, and the two across it 0.91 each on average. These counts move charge from anions to cations, so they compare only between sites with like neighbours, and to about 0.03 electron. In our tests such counts followed large changes of a gradient, but not always those of about 10%. In a few test crystals an s electron was worth about +3.6 mm/s of shift, and a p electron −0.4."]}, "run_times": {"this_property": ["r²SCAN single point with electric field gradients, 2 runs (48 atoms, spin-polarised): 2.1 min (54 k-points) and 8.6 min (96 k-points) on 16 vCPUs.", "r²SCAN single point (48 atoms, 128 k-points, spin-polarised): 23 min on 16 vCPUs (Intel Xeon).", "Together these used 9.1 vCPU-hours."]}}